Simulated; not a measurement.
{"formula": "NiTe2", "space_group": "Pa-3", "property": "surface energy and work function", "of": {"face": "(1 1 0)", "termination": "half a plane of Te, with NiTe at 1.12 Å, Te at 2.27 Å and NiTe at 3.41 Å beneath it as cut"}, "method": {"name": "r²SCAN on a slab", "program": "dft"}, "notes": ["The cut leaves half of one plane on each side, and a face that ends in a whole plane can have very different values.", "The cut breaks 10.2 Ni–Te (2.67 to 2.69 Å) and 3.4 Te–Te (2.85 Å) bonds per nm², for the two new faces together.", "The slab is bare and stoichiometric. A learned potential (PET-OMat) chose its cut and starting positions, from which r²SCAN relaxed it.", "The values leave out spin–orbit coupling.", "The remaining notes are on the crystal's structure and ground state.", "A real form can lie above another if it is made at high pressure or temperature. DFT can also misrank two forms, as r²SCAN puts rutile above anatase, and hcp Co above bcc."], "caution": "Some of these results are doubtful; see the notes after them.", "values": {"surface_energy_J_per_m2": null, "work_function_eV": null}, "structure": {"cell": {"a": 6.47}, "sites": [["Ni", "4a", 0, 0, 0], ["Te", "8c", 0.3726, 0.3726, 0.3726]], "relaxed_in": "r²SCAN", "starting_structure": "a calculated one from the Materials Project", "slab": {"atoms": 36, "thickness_A": 13.7, "surface_cell": {"a": 6.45, "b": 9.16, "gamma": 90.0}}}, "ground_state": {"method": "r²SCAN", "program": "dft", "energy_above_hull_meV_per_atom": 63, "magnetic_order": "antiferromagnetic"}, "notes_on_the_results": {"notes": ["The slab, or the cell that it's set against, may not have kept the crystal's state of spins and orbitals. So its figures are unreliable, and none is given as a value.", "The remaining notes are on the crystal's structure and ground state.", "The crystal lies 63 meV per atom above another structure of this formula, a measured one (COD 1539163) in space group P-3m1.", "Only some starts reach its moments, and DFT often gives such a metal moments that the real one lacks, so this one's may not be real.", "In its magnetic order, a distortion strains the crystal by up to 0.5%, which is averaged out in the structure that is given."], "on_the_method": {"known_error": "None applies, since it gives no value."}}, "run_times": {"this_property": ["The learned potential PET-OMat, first guess at the structure, which DFT may not use (12 atoms): 8 s on 4 vCPUs (Intel Xeon).", "The learned potential PET-OMat, screening and relaxations of candidate slabs, 3 runs (at most 96 atoms): from 83 s (1 face) to 2.7 min (8 faces) on 16 vCPUs, summing to 5.7 min.", "r²SCAN relaxation in a fixed cell, 11 runs (spin-polarised, cell with vacuum): from 4.2 min (24 atoms, 36 k-points, 5 steps) to 13 min (24 atoms, 36 k-points, 10 steps) on 16 vCPUs, summing to 91 min.", "r²SCAN single point, 9 runs (spin-polarised): from 51 s (12 atoms, 891 k-points) to 11 min (36 atoms, 54 k-points, cell with vacuum) on 16 vCPUs, summing to 34 min.", "Together these used 35 vCPU-hours.", "These runs were for 6 cuts of its faces together."]}}